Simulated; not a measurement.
{"formula": "NaPtPaS3", "space_group": "Cmcm", "property": "band gap", "method": {"name": "HSE06, without phonons or spin–orbit coupling, but for the values that name the coupling", "program": "dft", "known_error": "In our three tests on gaps that end in an empty f level, HSE06 without spin–orbit coupling lay 0 to 1.1 eV above the measured optical gap."}, "notes": ["HSE06's band edges were sought on its k-mesh, at points where the ground state's bands lie at or near their edges, and where its own levels pointed to a narrower gap. So a place that symmetry doesn't fix is usually taken from those bands, and is only rough.", "The change that spin–orbit coupling makes to the gap is from HSE06 made self-consistent with it.", "Coordinates of k are in the reciprocal axes of the conventional cell.", "The remaining notes are on the crystal's structure and ground state.", "Few compounds of Pa have been made, so a missing competing phase is likelier than usual.", "The ground state's two gaps alone don't show whether spin–orbit coupling has inverted the bands."], "values": {"band_gap_eV": 1.42, "gap_type": "indirect", "valence_top_at": "Γ", "conduction_bottom_at": "near k = (0.33, 1, 0)", "least_direct_gap_eV": 1.46, "least_direct_gap_at": "zone-boundary point k = (0, 1, 0)", "band_gap_with_spin_orbit_eV": 1.27, "least_direct_gap_with_spin_orbit_eV": 1.36}, "structure": {"cell": {"a": 3.927, "b": 13.065, "c": 10.081}, "sites": [["Na", "4c", 0, 0.2443, 0.25], ["Pt", "4c", 0, 0.5293, 0.25], ["Pa", "4a", 0, 0, 0], ["S", "4c", 0, 0.918, 0.25], ["S", "8f", 0, 0.3634, 0.5573]], "relaxed_in": "r²SCAN", "starting_structure": "a calculated one from the Alexandria database"}, "ground_state": {"method": "r²SCAN", "program": "dft", "energy_above_hull_meV_per_atom": 71, "band_gap_eV": 0.62, "band_gap_with_spin_orbit_eV": 0.46, "magnetic_order": "none"}, "run_times": {"this_property": ["HSE06 single point with band energies, 2 runs (12 atoms): 30 s (24 k-points, bands at 3 k-points) and 92 s (81 k-points, bands at 5 k-points) on 16 vCPUs (AMD EPYC).", "HSE06 single point (12 atoms, 48 k-points): 28 s on 16 vCPUs (AMD EPYC).", "HSE06+SOC single point with band energies (12 atoms, 48 k-points, bands at 1 k-point): 7.8 min on 32 vCPUs (AMD EPYC).", "Together these used 4.8 vCPU-hours."]}}